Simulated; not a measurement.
{"formula": "Sc2O3", "space_group": "Ia-3", "property": "the electronic and static permittivities, Born charges and optical vibrations at Γ", "method": {"name": "the dielectric response, starting from the crystal as relaxed in PBEsol", "program": "our DFT code", "run_in": "PBEsol", "as_run": ["Our DFT code calculated the response to a field and the vibrations at Γ by perturbation theory in PBEsol, for the relaxed crystal."], "by_quantity": ["birefringence: PBEsol, of the electrons alone, at long wavelengths; in size", "refractive index: PBEsol, of the electrons alone, at long wavelengths"], "in_general": "Perturbation theory gives the electronic permittivity and, except in most magnets, the Born charges. Where it can't take the ground state's functional, another stands in. Harmonic vibrations give the ions' part. Against measurements, r²SCAN's electronic permittivity was typically 5% off (HSE06's 2%), at worst 31% high or 66% low, and the top frequency 3%. Across 120 crystals, r²SCAN's static permittivity was typically 4% off below 20, and 21% above. Our DFT code gives the electrons' response and force constants. A repeat uses VASP. Our own scripts take slopes where runs give only forces or Berry phases, impose symmetry and sum rules, find the modes, and apply Gonze and Lee's formulas."}, "notes": ["Our DFT code calculated the response to a field and the vibrations at Γ by perturbation theory in PBEsol, for the relaxed crystal."], "values": {"electronic_permittivity": 4.64, "static_permittivity": 16.6, "refractive_index": 2.155, "birefringence": 0, "lowest_optical_vibration_at_Γ_in_cm⁻¹": 159, "highest_vibration_at_Γ_without_the_longitudinal_shift_in_cm⁻¹": 655, "highest_vibration_at_Γ_with_the_longitudinal_shift_in_cm⁻¹": 703}, "structure": {"cell": {"a": 9.788}, "sites": [["Sc", "8a", 0, 0, 0], ["Sc", "24d", 0.2864, 0, 0.25], ["O", "48e", 0.0955, 0.1415, 0.6311]], "relaxed_in": "PBEsol", "starting_structure": "a measured one from the Crystallography Open Database"}, "notes_on_the_results": {"notes": ["Electronic permittivity ε∞, with the ions held: 4.64. Well below the gap and above the vibrations, the mean gives a refractive index of 2.155.", "Born charges in e, as means over directions: Sc1 +3.89 (principal values +2.88, +4.40 and +4.40), Sc2 +3.74 (principal values +3.34, +3.56 and +4.31), O −2.52 (principal values −3.03, −2.33 and −2.19).", "Static permittivity, with the ions free and the cell held: 16.6. Of the 12.0 that the ions add to the mean, 3.83 comes from the vibration at 350 cm⁻¹ (kinetic energy 80% O and 20% Sc), 3.50 from that at 399 cm⁻¹ (72% O and 28% Sc) and 1.46 from that at 324 cm⁻¹ (69% O and 31% Sc). The lowest vibration that adds 0.1 or more is at 245 cm⁻¹ (92% Sc), and adds 0.36. The polar vibrations' mean frequency, weighted by what each adds and taken over inverse squares, is 349 cm⁻¹.", "Optical vibrations at Γ, without the longitudinal shift, run from 159 to 655 cm⁻¹, and number 117. The lowest one's kinetic energy is 86% Sc and 14% O, and the highest one's 90% O and 10% Sc. With the field that a long polar wave brings, the highest frequency in any direction is 703 cm⁻¹, and that vibration's kinetic energy is 70% O and 30% Sc."]}, "run_times": {"this_calculation": ["Our DFT code, PBEsol DFPT Γ-point phonons, permittivity and Born charges with their ground state (40 atoms, 3×3×3 k-mesh): 2.9 min on 16 vCPUs (AMD EPYC)."]}}